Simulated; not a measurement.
{"material": "amorphous SiO₂/largely crystalline HfO₂ with an oxide layer of 75% Nb and 25% Be", "family": "dipole layers between amorphous silica and largely crystalline hafnia", "design": {"dopant": "Nb", "codopant": "Be", "share": 25}, "added_cations_1e14_per_cm2": {"Be": 1.81, "Nb": 5.44}, "method": "Learned potentials made this structure. NEP89 quenched the two films, and PET-MAD relaxed them, and then, with every mass set to 25 u, melted the middle of the stack at 5000 K, held it at 3200 K for 4.5 ps, cooled it to 1400 K in 9 ps and then to 100 K, and relaxed it. r²SCAN at 500 eV (PAW, Γ point, dipole correction) then relaxed it for up to 12 steps, towards 0.12 eV/Å. Atoms tagged 0 stayed where the potentials put them, and those tagged 2 moved as one body. The undoped stacks' and crystalline oxides' values were calculated beforehand in the DFT code, with the same PAW files. A threshold shift is the vacuum step of a blank, which is the same stack with a layer of HfO₂, less this stack's.", "check_against_measurements": "This method missed its check: for six elements, differences between mean shifts were 0.32 V off, where 0.25 was allowed and predicting no change gives 0.44. That supports a large change's direction, and not its size. The other quantities are unchecked. No measured shift was compared for Be. No measured shift was compared for Nb.", "limits": "There is no silicon channel, gate metal or fixed charge, and the layer was put at the interface by hand. The potentials have no explicit long-range electrostatics. PET-MAD's energies favour large dipoles more than r²SCAN's do, so it probably exaggerates differences between layers. The slab's free faces can set its gap. The melt's height is fixed by an assumed volume for each oxide, which the added thickness mostly repeats.", "note": "This is one small glass. Its step scatters from glass to glass by 0.6 to 1.2 V, depending on the layer, so only the mean of many is a prediction. A state's shares are as the DFT code divides it among the atoms, and another division would give other shares.", "zero_of_the_shifts": "The blank only adds HfO₂ to HfO₂, which should shift nothing, yet its vacuum step lies 0.26 ± 0.05 V from that of the stack with no layer, for an unknown cause. So the zero of these shifts is unsure by about that much, and those from the blank were mostly more negative than the measured ones. This layer's mean shift is negative from the blank and positive from the stack with no layer, so the calculation doesn't show which way it moves a threshold.", "threshold_shift_of_all_cells_V": {"mean": -0.161, "standard_error": 0.064, "cells": 128, "mean_from_the_stack_with_no_layer": 0.104}, "r2SCAN": {"vacuum_step_hafnia_less_silica_eV": -0.994, "slab_gap_eV": 3.174, "highest_filled_state_shares": {"O": 0.96, "Si": 0.0, "Hf": 0.04, "Nb": 0.0, "Be": 0.0}, "lowest_empty_state_shares": {"O": 0.33, "Si": 0.01, "Hf": 0.03, "Nb": 0.62, "Be": 0.0}, "threshold_shift_V": -0.651, "largest_force_left_eV_per_angstrom": 0.48, "dopants": {"Be": {"effective_coordination_number": 2.79, "oxygen_bond_angstrom": 1.51, "share_of_its_oxygens_on_Si": 0.67, "share_of_its_oxygens_on_Hf": 0.0}, "Nb": {"effective_coordination_number": 4.47, "oxygen_bond_angstrom": 1.898, "share_of_its_oxygens_on_Si": 0.08, "share_of_its_oxygens_on_Hf": 0.71}}, "Si_O_Si_bridges": 45, "oxygens_on_one_Si": 6, "O_O_bonds": 0}, "structure_from_the_learned_potentials": {"cell_angstrom": [10.5, 10.5, 29.0], "elements": "O Si Si O O Si Si O O Si O O Si O O O O O Si O O O O O O O O O Si O O Si O O O Si Si O O O Si O O O Si O O Si O O Si Si Si O Si O O O O Si O O Si Si Si O Si Si O O O O O O Hf O Hf Hf O O O O Hf Hf O Hf O O O O O O Hf Hf O O Hf Hf O O Hf O O Hf Hf O O O O Hf Hf O O Hf O O Hf O O O O O Hf O O Hf O Hf O Hf O O O O Hf O O O Hf O O O O Hf Nb O O O O O Nb Nb O O O O Be O Nb O O Nb Be O Nb O O O O", "tags": "0111010000010110100011110101010100000000111101111010001110010101110110011122112221212211122212112211221222211112112111221212121112222212112211211111111111111111111111111", "positions_angstrom": [[0.079, 10.281, 7.578], [9.414, 1.956, 10.872], [7.77, 5.876, 10.582], [0.972, 3.958, 9.751], [1.404, 2.57, 7.374], [6.976, 3.344, 9.11], [5.028, 10.358, 6.942], [2.867, 2.865, 5.264], [10.083, 4.404, 7.598], [9.795, 4.608, 5.986], [2.537, 8.238, 8.346], [8.23, 2.649, 9.974], [1.362, 2.436, 5.752], [8.792, 8.57, 11.739], [4.768, 1.562, 12.051], [9.0, 10.304, 5.419], [7.134, 7.312, 10.096], [5.268, 10.115, 8.521], [1.043, 3.939, 8.174], [8.203, 4.44, 5.635], [8.385, 9.426, 9.275], [3.383, 6.637, 11.997], [0.163, 2.705, 11.65], [3.629, 10.34, 10.516], [4.459, 1.349, 6.639], [4.341, 9.639, 12.918], [0.972, 0.906, 5.362], [4.456, 7.922, 10.006], [0.024, 10.211, 5.94], [1.539, 4.832, 12.385], [4.045, 9.175, 6.409], [4.638, 3.027, 11.29], [6.815, 3.069, 7.418], [0.403, 8.743, 5.419], [2.076, 5.134, 7.779], [9.358, 0.05, 8.63], [3.682, 5.298, 8.001], [0.218, 3.483, 5.226], [10.279, 6.094, 5.536], [7.656, 1.917, 5.299], [3.5, 6.679, 10.403], [0.658, 7.298, 12.477], [8.718, 1.171, 12.131], [2.981, 3.06, 11.038], [0.621, 7.326, 6.159], [4.088, 5.411, 9.574], [5.052, 4.146, 12.311], [4.85, 9.47, 9.937], [6.247, 9.556, 10.981], [2.228, 7.192, 5.949], [1.984, 6.359, 12.816], [4.264, 2.882, 6.11], [7.805, 0.562, 6.164], [8.265, 0.832, 7.709], [3.693, 0.352, 12.061], [5.587, 2.936, 9.909], [7.35, 4.91, 9.335], [6.435, 10.212, 6.16], [4.238, 3.925, 7.367], [10.072, 7.585, 11.311], [4.31, 6.599, 7.247], [0.285, 8.477, 10.117], [3.308, 7.849, 6.957], [1.468, 3.641, 11.257], [1.169, 7.695, 9.012], [10.046, 0.898, 9.818], [7.058, 3.302, 5.847], [7.679, 8.743, 10.533], [1.905, 6.62, 9.995], [5.545, 3.432, 5.23], [0.199, 7.421, 7.744], [2.197, 0.739, 12.593], [9.363, 7.359, 20.116], [5.105, 5.615, 17.474], [4.155, 3.739, 22.249], [0.273, 3.742, 23.723], [3.32, 9.097, 18.993], [0.089, 9.012, 19.594], [5.57, 5.494, 21.766], [3.04, 5.489, 21.96], [2.714, 0.238, 23.771], [3.199, 2.757, 17.215], [6.818, 1.988, 23.349], [9.982, 2.004, 19.296], [8.292, 5.489, 21.961], [6.819, 8.988, 23.349], [2.456, 6.841, 14.291], [9.556, 0.2, 20.162], [6.972, 10.058, 13.571], [7.964, 7.238, 23.773], [5.524, 3.742, 23.721], [5.567, 1.992, 21.763], [3.266, 8.258, 15.428], [1.57, 8.987, 23.35], [5.33, 8.918, 18.218], [9.325, 3.725, 20.14], [1.569, 5.488, 23.351], [4.156, 7.239, 22.25], [6.574, 0.595, 16.497], [1.369, 2.635, 18.934], [1.569, 1.988, 23.349], [0.273, 0.242, 23.722], [2.891, 7.792, 17.273], [9.406, 3.739, 22.249], [9.405, 7.241, 22.249], [0.272, 7.244, 23.725], [0.318, 1.993, 21.765], [1.784, 9.667, 15.517], [4.471, 7.453, 20.09], [8.637, 5.489, 19.329], [5.001, 5.472, 19.498], [3.042, 8.988, 21.961], [1.742, 7.819, 19.566], [7.897, 2.565, 16.814], [7.964, 0.238, 23.772], [1.2, 2.437, 15.153], [4.774, 1.636, 16.5], [4.387, 3.545, 20.142], [2.714, 7.236, 23.773], [3.041, 1.991, 21.96], [6.88, 6.682, 19.465], [8.291, 8.99, 21.961], [3.14, 1.603, 19.08], [2.715, 3.738, 23.774], [8.373, 1.932, 14.928], [9.405, 0.24, 22.248], [7.91, 1.874, 18.722], [6.326, 2.46, 19.89], [4.218, 0.123, 20.18], [4.154, 0.24, 22.248], [5.522, 0.243, 23.722], [0.32, 5.494, 21.766], [8.291, 1.99, 21.959], [5.522, 7.242, 23.724], [6.445, 8.522, 19.81], [0.319, 8.992, 21.765], [3.606, 1.085, 14.902], [1.728, 10.38, 19.42], [6.82, 5.488, 23.35], [5.57, 8.992, 21.766], [0.102, 8.238, 17.519], [6.794, 4.301, 19.581], [7.965, 3.738, 23.773], [1.317, 3.422, 16.954], [1.841, 0.883, 14.448], [9.404, 6.23, 10.692], [7.176, 7.267, 16.416], [0.002, 5.56, 18.565], [5.205, 1.824, 18.488], [9.875, 2.903, 17.348], [1.651, 6.336, 18.178], [8.541, 0.464, 13.873], [8.539, 9.521, 15.66], [6.077, 3.231, 16.244], [1.663, 5.29, 16.552], [6.154, 5.373, 14.481], [6.142, 4.999, 12.924], [8.003, 4.701, 17.242], [6.709, 9.152, 16.76], [2.924, 5.41, 19.027], [10.254, 0.411, 17.518], [10.316, 9.622, 16.312], [5.84, 9.713, 12.664], [3.489, 0.214, 17.607], [6.503, 5.496, 16.269], [10.402, 0.035, 14.323], [7.729, 9.229, 18.416], [7.271, 5.477, 12.022], [5.129, 8.793, 15.634]]}, "structure_after_r2SCAN": {"cell_angstrom": [10.5, 10.5, 29.0], "elements": "O Si Si O O Si Si O O Si O O Si O O O O O Si O O O O O O O O O Si O O Si O O O Si Si O O O Si O O O Si O O Si O O Si Si Si O Si O O O O Si O O Si Si Si O Si Si O O O O O O Hf O Hf Hf O O O O Hf Hf O Hf O O O O O O Hf Hf O O Hf Hf O O Hf O O Hf Hf O O O O Hf Hf O O Hf O O Hf O O O O O Hf O O Hf O Hf O Hf O O O O Hf O O O Hf O O O O Hf Nb O O O O O Nb Nb O O O O Be O Nb O O Nb Be O Nb O O O O", "tags": "0111010000010110100011110101010100000000111101111010001110010101110110011122112221212211122212112211221222211112112111221212121112222212112211211111111111111111111111111", "positions_angstrom": [[0.079, 10.281, 7.578], [9.328, 1.915, 10.865], [7.759, 5.81, 10.597], [0.904, 3.936, 9.745], [1.404, 2.57, 7.374], [6.911, 3.306, 9.105], [5.028, 10.358, 6.942], [2.867, 2.865, 5.264], [10.083, 4.404, 7.598], [9.795, 4.608, 5.986], [2.537, 8.238, 8.346], [8.152, 2.597, 9.965], [1.362, 2.436, 5.752], [8.778, 8.592, 11.694], [4.593, 1.501, 12.033], [9.0, 10.304, 5.419], [7.103, 7.249, 10.142], [5.268, 10.115, 8.521], [1.043, 3.939, 8.174], [8.203, 4.44, 5.635], [8.4, 9.362, 9.209], [3.314, 6.569, 12.023], [0.05, 2.675, 11.649], [3.544, 10.365, 10.36], [4.459, 1.349, 6.639], [4.28, 9.47, 12.627], [0.972, 0.906, 5.362], [4.404, 7.899, 10.04], [0.024, 10.211, 5.94], [1.453, 4.776, 12.384], [4.045, 9.175, 6.409], [4.527, 2.94, 11.218], [6.815, 3.069, 7.418], [0.403, 8.743, 5.419], [2.076, 5.134, 7.779], [9.358, 0.05, 8.63], [3.682, 5.298, 8.001], [0.218, 3.483, 5.226], [10.279, 6.094, 5.536], [7.656, 1.917, 5.299], [3.461, 6.639, 10.436], [0.627, 7.262, 12.471], [8.58, 1.046, 12.037], [2.87, 2.997, 11.003], [0.621, 7.326, 6.159], [4.066, 5.395, 9.577], [5.014, 4.087, 12.155], [4.783, 9.448, 9.898], [6.23, 9.521, 10.864], [2.228, 7.192, 5.949], [1.926, 6.283, 12.858], [4.264, 2.882, 6.11], [7.805, 0.562, 6.164], [8.265, 0.832, 7.709], [3.574, 0.24, 11.95], [5.508, 2.837, 9.848], [7.306, 4.866, 9.344], [6.435, 10.212, 6.16], [4.238, 3.925, 7.367], [10.069, 7.574, 11.295], [4.31, 6.599, 7.247], [0.295, 8.476, 10.118], [3.308, 7.849, 6.957], [1.372, 3.596, 11.256], [1.172, 7.687, 9.009], [10.02, 0.878, 9.831], [7.058, 3.302, 5.847], [7.657, 8.704, 10.46], [1.877, 6.597, 9.985], [5.545, 3.432, 5.23], [0.199, 7.421, 7.744], [2.062, 0.432, 12.54], [9.048, 6.256, 19.949], [4.89, 4.586, 17.313], [3.847, 2.632, 22.102], [-0.035, 2.635, 23.576], [3.105, 7.907, 19.03], [-0.25, 7.934, 19.376], [5.262, 4.387, 21.619], [2.732, 4.382, 21.814], [2.406, -0.87, 23.624], [2.835, 1.553, 17.049], [6.51, 0.881, 23.202], [9.693, 0.882, 19.204], [7.984, 4.382, 21.814], [6.511, 7.88, 23.202], [2.339, 6.704, 14.354], [9.269, -0.906, 20.07], [6.848, 9.571, 13.422], [7.656, 6.13, 23.626], [5.216, 2.635, 23.574], [5.259, 0.885, 21.617], [3.12, 7.988, 15.74], [1.262, 7.879, 23.204], [5.242, 7.919, 18.243], [9.054, 2.635, 20.003], [1.261, 4.381, 23.204], [3.848, 6.132, 22.103], [6.43, -0.306, 16.453], [1.094, 1.525, 18.883], [1.261, 0.881, 23.202], [-0.035, -0.866, 23.575], [2.735, 6.81, 17.254], [9.098, 2.632, 22.102], [9.097, 6.133, 22.102], [-0.036, 6.136, 23.578], [0.01, 0.886, 21.618], [1.296, 8.979, 15.562], [4.178, 6.3, 19.973], [8.406, 4.361, 19.168], [4.726, 4.375, 19.323], [2.734, 7.881, 21.814], [1.406, 6.709, 19.441], [7.643, 1.55, 16.741], [7.656, -0.87, 23.625], [0.965, 1.583, 15.1], [4.573, 0.676, 16.33], [4.103, 2.471, 19.988], [2.406, 6.128, 23.627], [2.733, 0.883, 21.813], [6.618, 5.546, 19.276], [7.983, 7.882, 21.814], [2.782, 0.383, 18.845], [2.407, 2.631, 23.628], [8.282, 1.138, 14.866], [9.097, -0.868, 22.101], [7.614, 0.814, 18.649], [5.964, 1.364, 19.736], [3.919, -0.914, 20.04], [3.846, -0.868, 22.101], [5.214, -0.864, 23.575], [0.012, 4.386, 21.62], [7.983, 0.883, 21.812], [5.214, 6.135, 23.578], [6.407, 7.385, 19.737], [0.011, 7.885, 21.618], [3.286, -0.162, 14.899], [1.479, 9.242, 19.246], [6.512, 4.381, 23.204], [5.262, 7.885, 21.619], [-0.165, 7.099, 17.331], [6.506, 3.18, 19.412], [7.657, 2.631, 23.626], [1.02, 2.484, 16.992], [1.502, 0.069, 14.319], [9.378, 6.235, 10.674], [7.022, 6.327, 16.419], [-0.198, 4.368, 18.355], [4.856, 0.715, 18.299], [9.634, 1.765, 17.25], [1.397, 5.335, 17.946], [8.457, -0.09, 13.55], [8.276, 8.581, 15.526], [5.808, 2.239, 16.094], [1.415, 4.302, 16.331], [6.216, 4.569, 14.396], [6.194, 4.687, 12.849], [7.8, 3.679, 17.159], [6.597, 8.227, 16.724], [2.646, 4.317, 18.749], [9.902, -0.776, 17.599], [10.002, 8.567, 16.243], [5.742, 9.423, 12.47], [3.274, -1.105, 17.394], [6.364, 4.588, 16.201], [10.183, -0.769, 14.02], [7.679, 8.162, 18.406], [7.314, 5.32, 12.027], [5.091, 8.023, 15.578]]}, "run_times": ["melt and quench of 2 cells with the learned potential PET-MAD, 64 runs (169 atoms): 3,645 to 6,798 s each on 4 vCPUs (AMD EPYC).", "r²SCAN relaxation, 128 runs (169 atoms): 113 to 1,267 s each on 16 vCPUs (AMD EPYC, Intel Xeon).", "HSE06 single point, 4 runs (169 atoms): 490 to 841 s each on 16 vCPUs (AMD EPYC, Intel Xeon)."]}